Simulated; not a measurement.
{"formula": "Tl2AgSbBr6", "space_group": "P2_1/c", "property": "relaxed structure and formation energy", "method": {"name": "r²SCAN+rVV10", "program": "our DFT code"}, "notes": ["A learned potential took the relaxation's first steps, and DFT finished it. No distortion of lower symmetry was looked for, except any that an order of spins or orbitals brings, so the crystal may be unstable against one.", "The values with spin–orbit coupling rest on a further run, with no atom moved. All the others leave it out. In our tests on six compounds, our DFT code and VASP differed by 0.01 eV per atom on average in the coupling's effect on the formation energy.", "The hull is built from a list of measured and predicted phases of these elements, in the same method. Most of those were relaxed by a learned potential and then loosely by DFT, which in a few left the potential's cell as it was.", "In our tests the cohesive energies of 22 transition metals missed by 0.4 eV per atom on average, and a compound carries its elements' errors in proportion.", "Without spin–orbit coupling, which lowers free atoms of Tl, Pb, Bi and Po, the cohesive energy is too high.", "A label such as Br1 counts that element's sites, in the structure's order.", "Our list of phases has no other structure of this formula, so none was compared.", "r²SCAN+rVV10 puts Cu's and Ag's filled d levels too high, so such a compound's gap is typically 1 to 2 eV too narrow, and can close."], "structure": {"cell": {"a": 7.23, "b": 7.977, "c": 12.93, "beta": 123.03}, "sites": [["Tl", "4e", 0.209, 0.0937, 0.7498], ["Ag", "2a", 0, 0, 0], ["Sb", "2d", 0.5, 0, 0.5], ["Br", "4e", 0.1329, 0.1866, 0.4552], ["Br", "4e", 0.28, 0.6917, 0.4576], ["Br", "4e", 0.3473, 0.0119, 0.2488]], "relaxed_in": "r²SCAN+rVV10", "before_relaxation": {"source": "a calculated one from the Alexandria database", "space_group": "P2_1/c", "cell": {"a": 7.602, "b": 8.048, "c": 13.302, "beta": 124.41}, "sites": [["Tl", "4e", 0.2217, 0.0815, 0.7493], ["Ag", "2a", 0, 0, 0], ["Sb", "2d", 0.5, 0, 0.5], ["Br", "4e", 0.1496, 0.1949, 0.4531], ["Br", "4e", 0.2648, 0.702, 0.4554], ["Br", "4e", 0.3456, 0.0167, 0.2499]]}}, "values": {"formation_energy_eV_per_atom": -0.748, "energy_above_hull_meV_per_atom": 4, "cohesive_energy_eV_per_atom": 2.7, "band_gap_eV": 1.66, "gap_is_direct": false, "least_direct_gap_eV": 2.29, "density_g_per_cm3": 5.94, "volume_Å3_per_atom": 31.26, "magnetic_order": "none", "formation_energy_with_spin_orbit_eV_per_atom": -0.707, "band_gap_with_spin_orbit_eV": 1.58, "least_direct_gap_with_spin_orbit_eV": 2.03, "dimensions_of_bonding": 3, "is_polar": false, "nearest_neighbours_Å": {"Ag–Br": 2.8, "Sb–Br": 2.8, "Tl–Br": 3.3}, "neighbours": {"Tl": "8 Br at 3.30 to 3.65 Å [1 more Br at 4.12 Å]", "Ag": "6 Br (2 at 2.80, 2 at 2.82 and 2 at 2.85 Å) [AgBr₆ octahedron, angles 85 to 95°]", "Sb": "6 Br (2 at 2.80, 2 at 2.81 and 2 at 2.82 Å) [SbBr₆ octahedron, angles 87 to 93°]", "Br1": "1 Sb at 2.81 Å, 1 Ag at 2.85 Å (Sb–Br–Ag 144°) and 3 Tl (1 at 3.32, 1 at 3.47 and 1 at 3.62 Å)", "Br2": "1 Sb at 2.82 Å, 1 Ag at 2.82 Å (Sb–Br–Ag 146°) and 3 Tl (1 at 3.34, 1 at 3.51 and 1 at 3.65 Å)", "Br3": "1 Ag at 2.80 Å, 1 Sb at 2.80 Å (Ag–Br–Sb 150°) and 2 Tl at 3.30 and 3.31 Å"}, "lowest_mixture_of_other_formulas": [{"formula": "Tl2SbBr5", "space_group": "Pnma", "share_of_atoms": 0.8, "formation_energy_eV_per_atom": -0.832, "structure_is_by_analogy": true}, {"formula": "AgBr", "space_group": "Fm-3m", "share_of_atoms": 0.2, "formation_energy_eV_per_atom": -0.436, "structure_is_from": "the Materials Project"}], "energy_above_that_mixture_meV_per_atom": 4}, "notes_on_the_results": {"notes": ["Through its 8 Br, Tl shares faces with 1 Ag and 1 Sb, edges with 4 Tl, 2 Ag and 2 Sb, and corners with 6 Tl, 1 Ag and 1 Sb. Through its 6 Br, Ag shares faces with 2 Tl, edges with 4 Tl, and corners with 2 Tl and 6 Sb. Through its 6 Br, Sb shares faces with 2 Tl, edges with 4 Tl, and corners with 2 Tl and 6 Ag.", "The formation energy is relative to hcp Tl, fcc Ag, rhombohedral Sb and solid Br₂.", "No moments survive from a start with parallel spins.", "The band gap is indirect, from Γ to the zone-boundary point k = (0.5, 0, 0). The least direct gap lies at Γ. Here k is in the reciprocal axes of the conventional cell."], "on_the_method": {"known_error": "On compounds with a large volume per atom in our tests, it missed measured formation enthalpies by 0.06 eV per atom and volumes by 1.7% on average. Its competing phases and elements may have used any of our builds. Put on one zero, their energies agreed within 0.13 meV per atom in nine of ten, but about one magnetic run in fifty ended in another state."}}, "run_times": {"relaxation_and_ground_state": ["The learned potential PET-MAD, first guess at the structure, which DFT may not use (20 atoms): 11 s on 4 vCPUs (Intel Xeon).", "Our DFT code, r²SCAN+rVV10 single point (20 atoms, 18 k-points, spin-polarised): 12 s on 16 vCPUs (Intel Xeon).", "Our DFT code, r²SCAN+rVV10 single point (20 atoms, 12 k-points): 16 s on 4 vCPUs (Intel Xeon).", "Our DFT code, r²SCAN+rVV10 relaxation, 2 runs (20 atoms): 15 s (72 k-points, 2 steps) and 16 s (18 k-points, 6 steps) on 16 vCPUs (Intel Xeon).", "Our DFT code, r²SCAN+rVV10 single point with band energies, 2 runs (20 atoms, 24 k-points): 22 s (bands at 69 k-points) and 29 s (bands at 40 k-points) on 16 vCPUs (Intel Xeon).", "Our DFT code, r²SCAN+rVV10+SOC single point with band energies (20 atoms, 12 k-points, bands at 11 k-points): 33 s on 16 vCPUs (Intel Xeon).", "Together these used 36 vCPU-minutes."]}}